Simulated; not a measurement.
{"formula": "MgZrMoO6", "space_group": "P4_2nm", "property": "elastic stiffness", "method": {"name": "r²SCAN, from the stresses under small strains with the atoms relaxed, at 0 K", "program": "dft", "known_error": "In our tests of r²SCAN on semiconductors and insulators without moments, the bulk modulus was typically 6% from the measured one (167 crystals), and the shear modulus 4%, mostly too high (57)."}, "notes": ["The remaining notes are on the crystal's structure and ground state.", "The gap in r²SCAN is typically 20 to 30% too narrow, by our tests."], "caution": "Some of these results are doubtful; see the notes after them.", "values": {"bulk_modulus_GPa": null, "shear_modulus_GPa": null, "young_modulus_GPa": null, "poisson_ratio": null, "elastically_stable": null, "elastic_constants_GPa": null, "density_g_per_cm3": 4.9}, "structure": {"cell": {"a": 4.747, "c": 9.249}, "sites": [["Mg", "2a", 0, 0, 0], ["Zr", "2a", 0, 0, 0.332], ["Mo", "2a", 0, 0, 0.6672], ["O", "4c", 0.1907, 0.1907, 0.5159], ["O", "4c", 0.1907, 0.1907, 0.8224], ["O", "4c", 0.2125, 0.2125, 0.1694]], "relaxed_in": "r²SCAN", "starting_structure": "a calculated one from the Alexandria database"}, "ground_state": {"method": "r²SCAN", "program": "dft", "energy_above_hull_meV_per_atom": 105, "magnetic_order": "none"}, "notes_on_the_results": {"notes": ["A strain of about 1% moves atoms by up to 0.18 Å, too far for the stresses to be taken as linear in it, so there are no reliable elastic constants. The crystal is very soft along that motion, or unstable. Atoms of the site Zr move furthest, one of them roughly along b, under the strain ε₂ = +1%, ε₅ = −1.5% (x along a and y in the plane of a and b).", "A linear fit to the stresses all the same gives, in GPa, C₁₁ = 208, C₁₂ = 133, C₁₃ = 113, C₃₃ = 373, C₄₄ = 77.5, C₆₆ = 166 (atoms relaxed under strains of about 1%, x along a and y in the plane of a and b). Hill's mean of those gives a bulk modulus of 164 GPa and a shear modulus of 83.1 GPa. These numbers may be far off, and don't count as results."]}, "run_times": {"this_property": ["r²SCAN relaxation in a fixed cell for the elastic constants, 4 runs (18 atoms, 100 k-points): from 22 s (7 steps) to 38 s (10 steps) on 16 vCPUs, summing to 2.0 min."]}}